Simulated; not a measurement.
{"material": "amorphous SiO₂/largely crystalline HfO₂ with an oxide layer of Dy, at 3.6×10¹⁴ cations/cm²", "family": "thinner and thicker dipole layers between amorphous silica and largely crystalline hafnia", "design": {"dopant": "Dy", "codopant": null, "share": 50, "cations": 4}, "added_cations_1e14_per_cm2": {"Dy": 3.63}, "method": "Learned potentials made this structure. NEP89 quenched the two films, and PET-MAD relaxed them, and then, with every mass set to 25 u, melted the middle of the stack at 5000 K, held it at 3200 K for 4.5 ps, cooled it to 1400 K in 9 ps and then to 100 K, and relaxed it. r²SCAN in our DFT code at 500 eV (PAW, Γ point, dipole correction) then relaxed it for up to 12 steps, towards 0.12 eV/Å. Atoms tagged 0 stayed where the potentials put them, and those tagged 2 moved as one body. The undoped stacks' and crystalline oxides' values were calculated beforehand in our DFT code, with the same PAW files. A threshold shift is the vacuum step of a blank, which is the same stack with a layer of HfO₂, less this stack's. The learned potential is poor for open 4f shells, so it melted Y in place of Dy, and only the DFT relaxation tells the two apart. There Dy is trivalent, with its 4f electrons held in the core, so their levels are left out of the gap. The blank's layer has as many cations as this one. What HSE06 adds to the blank is taken from a blank with eight. No cell was tested for whether bonds still join the silica to the hafnia.", "check_against_measurements": "At this dose the method failed its check. With La, Al and Y, mean shifts from the blank were 0.165 V off, where predicting no shift gives 0.166, though the three came out in the measured order. From the stack with no layer, which wasn't the check's zero, they were 0.05 V off. The measured values were interpolated or scaled from other doses, and the other elements and quantities are unchecked at this one. Measured with Dy alone, in other stacks: about −0.25 V from a 1 nm cap, of which an unknown share reached the interface (Van Elshocht et al., Journal of Vacuum Science and Technology B 27, 209, 2009).", "limits": "There is no silicon channel, gate metal or fixed charge, and the layer was put at the interface by hand. The potentials have no explicit long-range electrostatics. PET-MAD's energies favour large dipoles more than r²SCAN's do, so it probably exaggerates differences between layers. The slab's free faces can set its gap. The melt's height is fixed by an assumed volume for each oxide, which the added thickness mostly repeats.", "note": "This is one small glass. Its step scatters from glass to glass by 0.6 to 1.2 V, depending on the layer, so only the mean of many is a prediction. A state's shares are as our DFT code divides it among the atoms, and another division would give other shares.", "caution": "Some of these results are doubtful; see the notes after them.", "zero_of_the_shifts": "The blank only adds HfO₂ to HfO₂, which should shift nothing, yet its vacuum step lies 0.21 ± 0.05 V from that of the stack with no layer, for an unknown cause. So the zero of these shifts is unsure by about that much, and those from the blank were mostly more negative than the measured ones. This layer's mean shift is negative from the blank and positive from the stack with no layer, so the calculation doesn't show which way it moves a threshold.", "threshold_shift_of_all_cells_V": {"mean": -0.096, "standard_error": 0.072, "cells": 127, "mean_from_the_stack_with_no_layer": 0.116}, "r2SCAN": {"vacuum_step_hafnia_less_silica_eV": -1.913, "slab_gap_eV": 4.047, "highest_filled_state_shares": {"Si": 0.0, "O": 0.95, "Hf": 0.04, "Dy": 0.01}, "lowest_empty_state_shares": {"Si": 0.0, "O": 0.4, "Hf": 0.6, "Dy": 0.0}, "threshold_shift_V": 0.732, "largest_force_left_eV_per_angstrom": 0.069, "dopants": {"Dy": {"effective_coordination_number": 4.88, "oxygen_bond_angstrom": 2.256, "share_of_its_oxygens_on_Si": 0.63, "share_of_its_oxygens_on_Hf": 0.53}}, "Si_O_Si_bridges": 39, "oxygens_on_one_Si": 18, "O_O_bonds": 0}, "structure_from_the_learned_potentials": {"cell_angstrom": [10.5, 10.5, 28.0], "elements": "Si Si O O O Si O Si Si O O Si O O Si O O O O O O Si O O Si Si Si Si O O O Si O O O O Si O Si O O O O O Si O O O Si O O Si O Si O O Si O O O Si O Si O O O O O Si O Si O O O O Hf O Hf O Hf O O Hf O Hf Hf O O Hf O O O Hf O Hf O Hf O O O Hf O Hf O Hf Hf O Hf O O O O O O O O O O O O Hf O O O O Hf Hf O O Hf O O O Hf Hf Hf O Hf O O Hf O O O O Dy O O Dy Dy Dy O O O", "tags": "0110110001000111101101101011110110011101111111001001001110100000110001002121111122221222211212122111112211122121112121212212121212222122211122111111111111", "positions_angstrom": [[5.265, 9.789, 6.226], [7.453, 5.842, 9.24], [0.599, 5.25, 13.411], [4.364, 3.748, 6.63], [8.577, 5.388, 10.424], [0.975, 3.936, 12.613], [2.082, 4.79, 7.281], [4.171, 7.804, 8.239], [0.012, 1.104, 6.952], [2.581, 4.468, 15.583], [4.382, 6.175, 7.958], [0.307, 8.926, 5.961], [2.952, 1.602, 7.435], [9.652, 7.788, 12.244], [0.032, 7.863, 10.902], [7.117, 1.918, 13.332], [5.582, 3.793, 15.232], [5.263, 8.869, 7.603], [0.081, 3.86, 11.267], [5.962, 0.162, 11.728], [6.665, 4.502, 8.751], [3.536, 5.73, 15.854], [1.811, 2.923, 9.175], [0.81, 10.486, 6.064], [0.115, 2.017, 14.815], [8.231, 9.89, 6.198], [5.523, 8.347, 18.251], [5.731, 5.035, 14.212], [2.557, 3.892, 12.233], [4.824, 10.287, 14.144], [0.596, 0.721, 8.451], [6.155, 1.726, 12.07], [0.616, 2.564, 13.394], [3.448, 6.298, 5.59], [4.139, 8.991, 5.299], [7.105, 5.846, 13.885], [5.098, 9.63, 12.695], [6.657, 2.639, 10.812], [2.056, 1.378, 8.769], [3.643, 9.466, 11.964], [9.4, 8.282, 9.768], [7.349, 4.98, 17.066], [6.564, 6.856, 10.082], [5.024, 4.812, 12.777], [10.177, 5.019, 10.249], [4.626, 2.293, 12.494], [1.498, 8.148, 5.17], [10.365, 4.466, 8.757], [2.858, 9.352, 10.558], [6.758, 9.815, 5.539], [2.825, 8.132, 7.38], [5.823, 3.428, 9.65], [8.307, 6.558, 8.05], [2.994, 7.885, 5.773], [3.759, 8.267, 9.726], [2.761, 0.338, 9.823], [4.114, 3.771, 11.952], [8.932, 0.849, 6.589], [1.343, 8.822, 10.84], [9.318, 9.075, 5.272], [3.603, 5.219, 6.85], [0.397, 2.699, 6.842], [4.455, 2.186, 7.237], [5.073, 0.924, 6.4], [4.508, 4.03, 10.403], [0.548, 6.363, 10.471], [5.297, 2.321, 8.636], [10.45, 8.149, 7.379], [1.056, 3.74, 7.951], [4.792, 6.234, 14.916], [9.045, 8.014, 8.209], [8.076, 9.159, 7.631], [2.099, 5.773, 22.77], [4.035, 8.123, 17.711], [9.095, 5.773, 22.767], [7.666, 1.119, 15.067], [6.052, 1.468, 16.205], [3.566, 6.334, 18.85], [2.538, 6.985, 15.963], [7.342, 0.705, 18.566], [9.088, 2.963, 22.826], [2.094, 0.522, 22.776], [0.346, 1.814, 22.404], [0.35, 0.561, 20.821], [9.046, 3.788, 17.22], [9.102, 9.652, 21.307], [9.1, 0.524, 22.778], [0.345, 3.287, 21.018], [3.847, 7.062, 22.403], [8.319, 0.166, 16.893], [9.014, 7.495, 15.471], [5.596, 8.212, 22.83], [7.343, 6.13, 18.724], [5.592, 0.522, 22.763], [9.602, 9.391, 15.748], [7.355, 0.555, 20.82], [2.098, 4.4, 21.299], [9.244, 2.818, 15.396], [9.892, 0.584, 14.622], [2.17, 9.959, 19.131], [5.747, 3.422, 17.479], [5.522, 1.81, 18.859], [9.092, 4.398, 21.301], [7.333, 5.809, 20.82], [0.156, 6.165, 18.787], [3.727, 0.929, 18.602], [0.956, 8.676, 15.288], [5.59, 4.402, 21.303], [2.099, 2.965, 22.827], [7.666, 2.585, 17.973], [2.097, 8.215, 22.829], [0.35, 9.793, 17.358], [3.795, 2.644, 17.196], [3.344, 0.025, 16.773], [7.351, 8.533, 21.018], [9.082, 10.402, 19.299], [5.592, 5.77, 22.781], [9.072, 4.709, 19.152], [3.835, 0.553, 20.815], [10.45, 2.508, 17.918], [5.598, 9.644, 21.299], [5.59, 2.963, 22.827], [9.048, 7.233, 18.674], [3.848, 8.529, 21.01], [4.285, 5.355, 17.277], [3.842, 1.813, 22.396], [1.852, 3.388, 17.328], [3.844, 3.277, 21.002], [5.763, 4.565, 19.181], [7.346, 7.062, 22.405], [0.35, 8.533, 21.008], [0.351, 5.81, 20.816], [7.34, 3.283, 21.008], [0.417, 0.685, 18.765], [0.35, 7.066, 22.398], [2.099, 9.651, 21.301], [3.851, 5.806, 20.819], [2.16, 8.869, 16.98], [5.561, 7.152, 19.352], [0.211, 5.102, 16.987], [7.342, 1.816, 22.399], [9.102, 8.212, 22.83], [2.102, 4.784, 19.03], [5.7, 9.795, 18.961], [6.692, 7.872, 17.269], [4.112, 1.53, 15.162], [7.743, 9.694, 14.644], [2.098, 2.004, 18.89], [7.588, 7.063, 11.948], [0.472, 6.499, 15.044], [6.806, 7.784, 15.052], [1.78, 7.341, 18.497], [5.996, 8.279, 12.886], [1.421, 2.047, 15.782]]}, "structure_after_r2SCAN": {"cell_angstrom": [10.5, 10.5, 28.0], "elements": "Si Si O O O Si O Si Si O O Si O O Si O O O O O O Si O O Si Si Si Si O O O Si O O O O Si O Si O O O O O Si O O O Si O O Si O Si O O Si O O O Si O Si O O O O O Si O Si O O O O Hf O Hf O Hf O O Hf O Hf Hf O O Hf O O O Hf O Hf O Hf O O O Hf O Hf O Hf Hf O Hf O O O O O O O O O O O O Hf O O O O Hf Hf O O Hf O O O Hf Hf Hf O Hf O O Hf O O O O Dy O O Dy Dy Dy O O O", "tags": "0110110001000111101101101011110110011101111111001001001110100000110001002121111122221222211212122111112211122121112121212212121212222122211122111111111111", "positions_angstrom": [[5.265, 9.789, 6.226], [7.437, 5.854, 9.236], [0.704, 5.654, 13.443], [4.364, 3.748, 6.63], [8.582, 5.47, 10.409], [1.088, 4.346, 12.641], [2.082, 4.79, 7.281], [4.171, 7.804, 8.239], [0.012, 1.104, 6.952], [2.75, 5.186, 15.579], [4.382, 6.175, 7.958], [0.307, 8.926, 5.961], [2.952, 1.602, 7.435], [9.719, 7.929, 12.224], [0.064, 7.969, 10.862], [7.122, 2.196, 13.388], [5.79, 4.299, 15.212], [5.263, 8.869, 7.603], [0.153, 4.112, 11.341], [5.876, 0.472, 11.738], [6.665, 4.502, 8.751], [3.772, 6.402, 15.8], [1.804, 2.922, 9.177], [0.81, 10.486, 6.064], [0.3, 2.556, 14.907], [8.231, 9.89, 6.198], [5.775, 9.083, 18.205], [5.899, 5.485, 14.12], [2.66, 4.37, 12.219], [4.79, 10.651, 14.14], [0.596, 0.721, 8.451], [6.151, 1.998, 12.138], [0.846, 2.976, 13.468], [3.448, 6.298, 5.59], [4.139, 8.991, 5.299], [7.291, 6.235, 13.762], [5.113, 9.909, 12.745], [6.674, 2.806, 10.833], [2.056, 1.378, 8.769], [3.716, 9.519, 11.973], [9.353, 8.348, 9.775], [7.564, 5.72, 17.013], [6.538, 6.899, 10.029], [5.158, 5.195, 12.705], [10.182, 5.129, 10.21], [4.675, 2.674, 12.616], [1.498, 8.148, 5.17], [10.365, 4.466, 8.757], [2.916, 9.403, 10.568], [6.758, 9.815, 5.539], [2.825, 8.132, 7.38], [5.803, 3.465, 9.633], [8.307, 6.558, 8.05], [2.994, 7.885, 5.773], [3.771, 8.287, 9.728], [2.804, 0.372, 9.82], [4.199, 4.126, 11.958], [8.932, 0.849, 6.589], [1.386, 8.904, 10.838], [9.318, 9.075, 5.272], [3.603, 5.219, 6.85], [0.397, 2.699, 6.842], [4.455, 2.186, 7.237], [5.073, 0.924, 6.4], [4.527, 4.148, 10.376], [0.548, 6.492, 10.339], [5.297, 2.321, 8.636], [10.45, 8.149, 7.379], [1.056, 3.74, 7.951], [5.026, 6.738, 14.804], [9.045, 8.014, 8.209], [8.076, 9.159, 7.631], [2.346, 6.573, 22.752], [4.275, 8.845, 17.706], [9.341, 6.573, 22.748], [7.899, 1.622, 15.127], [6.268, 1.948, 16.254], [3.836, 7.055, 18.81], [2.847, 7.708, 15.879], [7.56, 1.443, 18.561], [9.334, 3.764, 22.808], [2.34, 1.322, 22.758], [0.592, 2.614, 22.386], [0.596, 1.361, 20.802], [9.26, 4.505, 17.172], [9.348, 10.452, 21.288], [9.346, 1.324, 22.759], [0.591, 4.087, 20.999], [4.093, 7.863, 22.384], [8.535, 0.774, 16.958], [9.296, 7.963, 15.505], [5.843, 9.013, 22.811], [7.586, 6.874, 18.683], [5.839, 1.322, 22.744], [9.786, 9.897, 15.881], [7.601, 1.356, 20.801], [2.344, 5.2, 21.28], [9.436, 3.401, 15.412], [10.079, 1.114, 14.766], [2.42, 10.714, 19.14], [5.946, 4.137, 17.474], [5.744, 2.573, 18.87], [9.338, 5.198, 21.282], [7.579, 6.609, 20.802], [0.398, 6.888, 18.746], [3.955, 1.667, 18.58], [1.127, 9.286, 15.313], [5.836, 5.202, 21.284], [2.346, 3.765, 22.808], [7.866, 3.304, 17.889], [2.343, 9.015, 22.81], [0.6, 10.459, 17.385], [4.02, 3.336, 17.161], [3.552, 0.724, 16.773], [7.598, 9.333, 20.999], [9.328, 11.172, 19.302], [5.838, 6.571, 22.762], [9.287, 5.466, 19.114], [4.081, 1.354, 20.796], [10.632, 3.259, 17.968], [5.844, 10.444, 21.281], [5.836, 3.763, 22.808], [9.308, 7.982, 18.595], [4.094, 9.329, 20.991], [4.527, 6.059, 17.226], [4.088, 2.613, 22.378], [2.066, 4.097, 17.325], [4.09, 4.077, 20.983], [5.987, 5.342, 19.147], [7.592, 7.862, 22.386], [0.596, 9.333, 20.989], [0.598, 6.61, 20.797], [7.586, 4.083, 20.989], [0.652, 1.416, 18.738], [0.596, 7.866, 22.38], [2.345, 10.451, 21.282], [4.097, 6.606, 20.8], [2.399, 9.555, 16.941], [5.822, 7.916, 19.337], [0.456, 5.79, 16.962], [7.589, 2.616, 22.38], [9.348, 9.013, 22.811], [2.351, 5.532, 19.023], [5.946, 10.534, 18.918], [6.921, 8.555, 17.218], [4.416, 2.045, 15.145], [7.953, 10.171, 14.766], [2.326, 2.747, 18.881], [7.616, 7.385, 11.817], [0.767, 7.076, 14.97], [7.135, 8.176, 15.022], [2.025, 8.05, 18.444], [6.18, 8.676, 12.932], [1.575, 2.687, 15.899]]}, "notes_on_the_results": {"known_limit": "Where our DFT code holds a lanthanide's 4f shell in the core, it uses pslibrary's PAW files with an added f projector. That projector was set by agreement with VASP, so a repeat in VASP isn't wholly independent. "}, "run_times": ["melt and quench of 2 cells with the learned potential PET-MAD, 64 runs (154 atoms): 2,453 to 8,651 s each on 4 vCPUs (AMD EPYC, Intel Xeon).", "r²SCAN relaxation in our DFT code, 128 runs (154 atoms): 119 to 1,497 s each on 16 vCPUs (AMD EPYC, Intel Xeon).", "HSE06 single point in our DFT code, 4 runs (154 atoms): 420 to 805 s each on 16 vCPUs (AMD EPYC, Intel Xeon)."]}